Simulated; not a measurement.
{"formula": "TaV2B6", "space_group": "P6/mmm", "property": "surface energy and work function", "of": {"face": "(1 0 -1 0)", "termination": "VB2, with TaB2 at 1.53 Å beneath it as cut"}, "method": {"name": "r²SCAN on a slab", "program": "dft", "known_error": "In our r²SCAN tests, work functions were 0.2 eV too low on average and up to 0.7 (37 faces of 16 crystals), and five elements' mean surface energies within 21% of measurement; compounds' are untested."}, "notes": ["The surface stress is rough: in our test on one face of a metal, it went from 0.8 to 1.9 N/m with the mesh and the thickness.", "The cut breaks 48.7 V–B (2.34 Å), 12.2 B–B (1.70 Å), 12.2 Ta–V (3.03 Å) and 12.2 V–V (3.03 Å) bonds per nm², for the two new faces together.", "The slab is bare and stoichiometric. A learned potential (PET-OMat) chose its cut and starting positions, from which r²SCAN relaxed it. A reconstruction may have been missed, and no other thickness was tried.", "The values leave out spin–orbit coupling."], "values": {"surface_energy_J_per_m2": 2.97, "work_function_eV": 5.31, "tensile_surface_stress_averaged_over_directions_N_per_m": 4.4, "outer_atoms_move_out_from_slab_middle_A": {"V": -0.16, "B": 0.02}}, "structure": {"cell": {"a": 5.24, "c": 3.133}, "sites": [["Ta", "1a", 0, 0, 0], ["V", "2c", "1/3", "2/3", 0], ["B", "6k", 0.3375, 0, 0.5]], "relaxed_in": "r²SCAN", "starting_structure": "a calculated one from the Alexandria database", "slab": {"atoms": 27, "thickness_A": 13.6, "surface_cell": {"a": 3.13, "b": 5.24, "gamma": 90.0}}}, "ground_state": {"method": "r²SCAN", "program": "dft", "energy_above_hull_meV_per_atom": 37, "magnetic_order": "none"}, "run_times": {"this_property": ["The learned potential PET-OMat, first guess at the structure, which DFT may not use (9 atoms): 8 s on 4 vCPUs (AMD EPYC).", "The learned potential PET-OMat, screening and relaxations of candidate slabs, 3 runs (at most 112 atoms): from 37 s (1 face) to 3.8 min (13 faces) on 16 vCPUs, summing to 5.3 min.", "r²SCAN relaxation in a fixed cell, 3 runs (cell with vacuum): from 19 s (36 atoms, 49 k-points, 6 steps) to 59 s (54 atoms, 36 k-points, 5 steps) on 16 vCPUs (Intel Xeon), summing to 1.8 min.", "r²SCAN single point, 3 runs (cell with vacuum): from 14 s (36 atoms, 121 k-points) to 46 s (54 atoms, 81 k-points) on 16 vCPUs (Intel Xeon), summing to 87 s.", "r²SCAN single point, 3 runs (9 atoms): from 14 s (2,541 k-points) to 53 s (2,970 k-points) on 4 vCPUs (Intel Xeon), summing to 1.9 min.", "Together these used 2.4 vCPU-hours.", "These runs were for 3 cuts of its faces together."]}}